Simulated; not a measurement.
{"conductor": "Rh (fcc)", "space_group": "Fm-3m (225)", "shape": "a free-standing wire along [100]", "atoms_in_the_bare_cut's_repeat": "Rh32", "nominal_diameter_nm_at_r²SCAN's_lattice": 1.21, "series": ["The wires of Rh (fcc) along [100]", "Conductors' bare wires of about 1.25 nm in diameter"], "about": "The ballistic conductance counts the channels that are open along the current, with the atoms at rest. It's the most that this perfect periodic structure could pass, with ideal contacts, and isn't a resistivity: a real line conducts far less once it's longer than a mean free path, and roughness can scatter its surface's states most.", "method": "Plane-wave PAW DFT in VASP, in r²SCAN, PBEsol and RPBE, at 450 eV, with the datasets Rh_pv, about 11 Å of vacuum and no dipole correction. The structure is r²SCAN's, and in PBEsol and RPBE it's scaled evenly to that method's own bulk volume, without being relaxed again. The self-consistent run, which gives the work function, has a Gaussian smearing of 0.06 eV, and k-points that span 60 Å or more. In its fixed potential we took the bands and their slopes at 51 k-points in r²SCAN, on a mesh that is 3 times as fine near the Fermi level. Our own script then continued each level linearly across its cell of that mesh, found the chemical potential at 300 K, and averaged the number of open channels over the electrons' energies. The bulk's values are calculated likewise, along the same direction. The nominal diameter and cross-section are those of a cylinder that holds the conductor's atoms at the bulk's mean volume for an atom. The excess energy is at 0 K, over as much of the bulk crystal as its atoms make. 1 fΩ m² is 10⁻¹⁵ Ω m², and one quantum is 77.5 µS.", "structure_found_by": "Of the round cuts of about this diameter through the crystal, we took the one that breaks the fewest bonds for its girth, by a count of bonds and not by DFT. It keeps r²SCAN's bulk lattice along its axis, in the shortest repeat. PBEsol relaxed all its atoms, both as cut and from a shaken start with no symmetry. The shaken one ended no lower, to within 9 meV, so r²SCAN then relaxed the other. Longer repeats and other packings weren't searched, so it needn't be the lowest form, and a real wire might reconstruct or break up. r²SCAN's relaxation has 0.1 eV of smearing, and k-points that span 40 Å or more. With those it also tried a start with parallel moments and one with mixed signs. The cell is 0.072 eV lower with moments, so it was relaxed again with them, and the other methods start from those. Each method's final run also started from larger moments, whose state is taken, with no further relaxation, if it's over 3 meV lower. Another magnetic order may be lower still.", "tests": "Our sums gave free electrons' exact conductance within 1% in one, two and three dimensions, but they can miscount at a node or a small gap, usually upwards, unless the mesh there is very fine. Several metals' bulk conductances are within about 1% of those that a second code, our DFT code, gave by another method, and CoSi's and CuAl2's within 3%. A finer mesh moved most tested bulks' by at most about 1%. In six wires, of Cu, Ru, Mo, NiAl, CoSi and NbAs, a cutoff of 600 eV, 5 Å more vacuum or denser k-points in the self-consistent run moved r²SCAN's conductance by at most 1.3%, its excess energy by 0.2% and its work function by 0.09 eV (2%). Two other settings matter more. ", "lab_check": "The conductance hasn't been checked against measurements. The work functions missed our check, on 24 clean faces of ten elements, in films of 1.5 nm or more, against Derry, Kern and Worth's recommended values (as arXiv:1902.07811 quotes them). On average r²SCAN's were 0.28 eV (5.9%) off, PBEsol's 0.20 eV (4.2%) and RPBE's 0.41 eV (8.7%), mostly too low, where our mark was 5%. Their changes between faces were 38 to 43% off, against a mark of 35%, though about 89% had the right sign.", "doubts": ["Some of these results are doubtful; see the notes after them."], "results": {"r²SCAN": {"ballistic_conductance_along": {"[100]": {"in_quanta_of_2e2_over_h": 13.3, "per_area_of_the_cross_section_per_fOhm_m2": 0.889, "the_bulk's_per_fOhm_m2": 2.38, "over_the_bulk's": 0.374, "quanta_with_the_chemical_potential_shifted_by_eV": {"-0.2": 11.2, "-0.1": 12.7, "+0.1": 14.5, "+0.2": 13.7}, "percent_in_the_up_spin": 54, "conductivity_over_the_bulk's_if_all_states_had_one_lifetime": 0.144}}, "density_of_states_at_the_chemical_potential_per_eV_and_atom_of_the_conductor": 1.43, "the_bulk's_density_of_states": 1.23, "work_function_eV": 4.49, "excess_energy_eV_per_atom": 0.787, "excess_energy_per_nominal_surface_J_m2": 2.78, "moments_in_the_atoms'_spheres_muB": {"least": -0.98, "most": 0.88, "sum": 3.52}}, "PBEsol": {"lengths_scaled_by": 0.9935, "ballistic_conductance_along": {"[100]": {"in_quanta_of_2e2_over_h": 18.2, "per_area_of_the_cross_section_per_fOhm_m2": 1.23, "the_bulk's_per_fOhm_m2": 2.39, "over_the_bulk's": 0.516, "quanta_with_the_chemical_potential_shifted_by_eV": {"-0.2": 19.6, "-0.1": 15.8, "+0.1": 19.0, "+0.2": 19.5}, "conductivity_over_the_bulk's_if_all_states_had_one_lifetime": 0.266}}, "density_of_states_at_the_chemical_potential_per_eV_and_atom_of_the_conductor": 1.36, "the_bulk's_density_of_states": 1.24, "work_function_eV": 4.66, "excess_energy_eV_per_atom": 0.843, "excess_energy_per_nominal_surface_J_m2": 3.02, "moments_in_the_atoms'_spheres_muB": "none"}, "RPBE": {"lengths_scaled_by": 1.0128, "ballistic_conductance_along": {"[100]": {"in_quanta_of_2e2_over_h": 17.5, "per_area_of_the_cross_section_per_fOhm_m2": 1.14, "the_bulk's_per_fOhm_m2": 2.33, "over_the_bulk's": 0.489, "quanta_with_the_chemical_potential_shifted_by_eV": {"-0.2": 20.0, "-0.1": 16.3, "+0.1": 18.6, "+0.2": 19.9}, "conductivity_over_the_bulk's_if_all_states_had_one_lifetime": 0.246}}, "density_of_states_at_the_chemical_potential_per_eV_and_atom_of_the_conductor": 1.51, "the_bulk's_density_of_states": 1.38, "work_function_eV": 4.4, "excess_energy_eV_per_atom": 0.654, "excess_energy_per_nominal_surface_J_m2": 2.25, "moments_in_the_atoms'_spheres_muB": "none"}}, "agreement_on_the_conductance_per_area": {"[100]": {"range_across_methods_as_percent_of_their_mean": 32, "it_is": "below the bulk's in every method"}}, "inside_the_wire": {"about": "In r²SCAN. The shares of the conductance along [100] weigh each state by its projections on the atoms' spheres, which favour d orbitals.", "a_bond_joins_atoms_of_the_ideal_cut_within_A": 3.23, "percent_of_the_bulk's_bonds_lost": 22, "mean_change_in_a_bond's_length_percent": -1.4, "widest_distance_across_between_nuclei_A": 10.8, "percent_of_atoms_that_lost_a_bond": 62, "percent_of_the_conductance_on_those": 66}, "structure_in_r²SCAN": {"repeat_A": [[3.8045, 0.0, 0.0]], "currents'_directions": {"[100]": [1.0, 0.0, 0.0]}, "atoms_A": [["Rh", 0.0, 4.198, 9.565], ["Rh", 1.902, 5.525, 10.896], ["Rh", 1.902, 5.525, 8.233], ["Rh", 0.0, 6.852, 9.565], ["Rh", 1.902, 2.856, 10.883], ["Rh", 1.902, 2.851, 8.26], ["Rh", 0.0, 4.215, 12.239], ["Rh", 0.0, 4.216, 6.895], ["Rh", 0.0, 6.835, 12.238], ["Rh", 0.0, 6.834, 6.895], ["Rh", 1.902, 8.194, 10.883], ["Rh", 0.0, 1.456, 9.57], ["Rh", 1.902, 8.199, 8.259], ["Rh", 1.902, 5.525, 13.637], ["Rh", 1.902, 5.525, 5.5], ["Rh", 0.0, 1.588, 12.197], ["Rh", 1.902, 2.898, 13.512], ["Rh", 0.0, 1.59, 6.935], ["Rh", 0.0, 9.594, 9.57], ["Rh", 1.902, 2.884, 5.634], ["Rh", 1.902, 0.28, 10.902], ["Rh", 1.902, 0.28, 8.236], ["Rh", 1.902, 8.152, 13.512], ["Rh", 1.902, 8.166, 5.634], ["Rh", 0.0, 9.462, 12.197], ["Rh", 0.0, 4.188, 14.823], ["Rh", 0.0, 9.46, 6.934], ["Rh", 0.0, 4.2, 4.33], ["Rh", 0.0, 6.862, 14.823], ["Rh", 0.0, 6.85, 4.33], ["Rh", 1.902, 10.77, 10.902], ["Rh", 1.902, 10.77, 8.236]], "their_moments_muB": [-0.08, -0.12, -0.08, -0.08, 0.06, 0.09, -0.2, 0.04, -0.2, 0.04, 0.06, 0.47, 0.09, -0.62, 0.35, 0.26, -0.4, 0.27, 0.47, 0.22, 0.88, 0.8, -0.4, 0.22, 0.26, -0.97, 0.27, 0.65, -0.97, 0.65, 0.88, 0.8]}, "notes_on_the_results": {"doubts": ["It has moments in r²SCAN, unlike the bulk in these runs. r²SCAN tends to overestimate a metal's moments, so they may be too large or spurious.", "The methods differ by over half on the largest moment, which is part of their spread."]}, "run_times": ["r²SCAN relaxation of a bulk crystal, in VASP, 2 runs (1 atoms): 15 to 30 s each on 16 vCPUs (AMD EPYC).", "r²SCAN bands of a bulk crystal, in VASP (1 atoms): 231 s on 16 vCPUs (Intel Xeon).", "PBEsol relaxation of a bulk crystal, in VASP, 2 runs (1 atoms): 5 to 12 s each on 16 vCPUs (AMD EPYC).", "PBEsol bands of a bulk crystal, in VASP (1 atoms): 99 s on 16 vCPUs (AMD EPYC).", "RPBE relaxation of a bulk crystal, in VASP, 2 runs (1 atoms): 14 to 16 s each on 16 vCPUs (AMD EPYC).", "RPBE bands of a bulk crystal, in VASP (1 atoms): 103 s on 16 vCPUs (AMD EPYC).", "PBEsol relaxation of a wire, in VASP, 2 runs (32 atoms): 738 to 819 s each on 32 vCPUs (AMD EPYC).", "r²SCAN relaxation of a wire, in VASP, 2 runs (32 atoms): 1,291 to 4,487 s each on 32 vCPUs (AMD EPYC, Intel Xeon).", "r²SCAN single point of a wire, in VASP, 3 runs (32 atoms): 1,941 to 4,495 s each on 32 vCPUs (AMD EPYC, Intel Xeon).", "r²SCAN bands of a wire, in VASP (32 atoms): 8,731 s on 32 vCPUs (AMD EPYC).", "r²SCAN single point of a bulk crystal, in VASP (1 atoms): 63 s on 16 vCPUs (AMD EPYC).", "PBEsol bands of a wire, in VASP (32 atoms): 5,626 s on 32 vCPUs (AMD EPYC).", "PBEsol single point of a wire, in VASP (32 atoms): 1,001 s on 32 vCPUs (Intel Xeon).", "PBEsol single point of a bulk crystal, in VASP (1 atoms): 27 s on 16 vCPUs (AMD EPYC).", "RPBE bands of a wire, in VASP (32 atoms): 7,089 s on 32 vCPUs (AMD EPYC).", "RPBE single point of a wire, in VASP (32 atoms): 1,394 s on 32 vCPUs (AMD EPYC).", "RPBE single point of a bulk crystal, in VASP (1 atoms): 13 s on 16 vCPUs (Intel Xeon)."]}